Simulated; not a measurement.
{"formula": "Y3GaO6", "space_group": "Cmc2_1", "property": "band gap", "method": {"name": "HSE06, without phonons or spin–orbit coupling, but for the values that name the coupling", "program": "dft"}, "notes": ["Coordinates of k are in the reciprocal axes of the conventional cell."], "structure": {"cell": {"a": 8.845, "b": 11.095, "c": 5.403}, "sites": [["Y", "4a", 0, 0.1023, 0], ["Y", "8b", 0.1933, 0.3946, 0.0467], ["Ga", "4a", 0, 0.3068, 0.5786], ["O", "4a", 0, 0.2849, 0.2421], ["O", "4a", 0, 0.4601, 0.7219], ["O", "8b", 0.1575, 0.2361, 0.7565], ["O", "8b", 0.1604, 0.0167, 0.2742]], "relaxed_in": "r²SCAN", "starting_structure": "a calculated one from the Materials Project"}, "values": {"band_gap_eV": 5.45, "gap_type": "indirect", "valence_top_at": "zone-boundary point k = (0, 1, 0)", "conduction_bottom_at": "Γ", "least_direct_gap_eV": 5.57, "least_direct_gap_at": "Γ", "band_gap_with_spin_orbit_eV": 5.44}, "measured": ["Measured: band gap 5.49 eV (powder, UV-visible absorption)."], "ground_state": {"method": "r²SCAN", "program": "dft", "energy_above_hull_meV_per_atom": 1, "band_gap_eV": 4.43, "magnetic_order": "none"}, "notes_on_the_results": {"notes": ["The gap with spin–orbit coupling is HSE06's, less the 0.01 eV that the coupling takes from the gap in r²SCAN on this structure."], "on_the_method": {"known_error": "In our tests on crystals other than halides to which it gave 4 to 6 eV, HSE06 missed 14 measured band gaps by 0.4 eV on average, nearly always too narrow, and 28 edges of absorption by as much, either way."}}, "run_times": {"this_property": ["HSE06 single point with band energies (20 atoms, 36 k-points, bands at 1 k-point): 66 s on 16 vCPUs (Intel Xeon).", "r²SCAN+SOC single point with band energies (20 atoms, 48 k-points, with a search for the band edges): 6.6 min on 16 vCPUs (AMD EPYC).", "Together these used 2.0 vCPU-hours.", "Of these, the runs added for a study of the band edges with spin–orbit coupling used 1.8 vCPU-hours."]}}